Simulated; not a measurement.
{"formula": "La4BiSbN", "space_group": "Cmcm", "property": "magnetic ground state among collinear orders", "method": {"name": "r²SCAN+rVV10", "program": "dft", "known_error": "On metals with no moment on V to Ni or in an f shell in our tests, it told rightly whether a magnet has a net moment or is an antiferromagnet in 4 of 7, gave moments to 7 of 18 that have no magnetic order, and made weak magnets' moments several times too large. Its competing phases and elements may have used any of our builds. Put on one zero, their energies agreed within 0.13 meV per atom in nine of ten, but about one magnetic run in fifty ended in another state."}, "notes": ["The moments are spins alone, and a site's is that within a sphere whose radius is about 0.4 of its atom's shortest bond.", "A label such as La1 counts that element's sites, in the structure's order.", "The values with spin–orbit coupling rest on a further run, with no atom moved and the spins started along c. All the others leave it out.", "r²SCAN+rVV10 can give a metal moments that are too large, or that the real one lacks, and can choose the wrong order."], "caution": "Some of these results are doubtful; see the notes after them.", "structure": {"cell": {"a": 6.775, "b": 18.16, "c": 6.765}, "sites": [["La", "4c", 0, 0.0672, 0.25], ["La", "4c", 0, 0.4173, 0.25], ["La", "8d", 0.25, 0.25, 0], ["Bi", "4c", 0, 0.6095, 0.25], ["Sb", "4c", 0, 0.8865, 0.25], ["N", "4c", 0, 0.2875, 0.25]], "relaxed_in": "r²SCAN+rVV10", "starting_structure": "a calculated one from the Alexandria database"}, "values": {"magnetic_order": "antiferromagnetic", "kind_of_order_is_decided_in_this_method": true, "net_moment_μB_per_formula_unit": 0.0, "site_moments_μB": {"La1": [0.29, -0.29], "La2": [0.04, -0.04]}, "with_spin_orbit": {"sizes_of_spin_moments_μB": {"La": {"from": 0.0, "to": 0.28}}}, "without_it_on_the_same_k_points": {"sizes_of_spin_moments_μB": {"La": {"from": 0.0, "to": 0.29}}}, "list_of_orders": [{"order": "the ground state's order (spins opposed in none of the La1–La1 pairs at 4.17 Å, none of the other La1–La1 pairs at 6.76 Å and all of the La1–La1 pairs at 8.21 Å)", "energy_meV_per_magnetic_atom": -7.5}, {"order": "parallel spins", "energy_meV_per_magnetic_atom": 0}, {"order": "spins opposed in none of the La1–La1 pairs at 4.17 Å, half of the other La1–La1 pairs at 6.76 Å and 1/4 of the La1–La1 pairs at 8.21 Å", "energy_meV_per_magnetic_atom": 18.6}]}, "ground_state": {"method": "r²SCAN+rVV10", "program": "dft", "energy_above_hull_meV_per_atom": 67}, "notes_on_the_results": {"notes": ["By their coarse meshes of k-points, the list's energies can be several meV off.", "Spins are parallel out to 7.96 Å, and opposed in all of the La1–La1 pairs at 8.18 Å and in none at 9.57 Å. The spins form alternating (100) layers, 3.4 Å apart.", "This is the lowest state found from ten collinear starts. The list's distances and energies, per magnetic atom, are from rougher runs with fewer k-points, on the structure relaxed from parallel spins. With the two compared states relaxed and with the full k-points, this state lies 10.9 meV per magnetic atom below parallel spins. The list leaves out further states, from +25 up. The atoms that count as magnetic here are 1/4 of the La."]}}